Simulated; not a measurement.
{"formula": "Hf2MoZn2", "space_group": "Cmmm", "property": "orbital make-up of the electronic states", "method": {"name": "r²SCAN, with Löwdin's projections of the states", "program": "our DFT code", "known_error": "In our tests on 61 crystals, our DFT code and VASP agreed within 0.05 eV on a centre and 1 point on a share nine times in ten, but another choice of orbitals often changes a share by 10 to 60% of itself, and typically moves a centre by 0.1 eV, or by 0.3 for an early metal's d and 0.7 for a metal's p."}, "notes": ["Our DFT code projects the states on free atoms' orbitals, made orthogonal by Löwdin's method, and our own script averages over energy, so counts and shares are approximate.", "A shell's centre is the mean energy of the middle 80% of its filled states, over all its element's atoms, and its marks are the means around their 10% and 90% points. Its count includes its share of the bonds, so a formally empty shell has one too.", "In our tests against measurement (in arXiv:1505.05245 and arXiv:2007.11150), r²SCAN put the d states of Zn and Cd 1.6 to 3.2 eV too high.", "Energies are from the Fermi level, and states are counted down to −17 eV. A shell may have gaps between its marks, so its centre is a mean and needn't be a level. Weight in a distant band can pull a mark far out, and the centre too.", "Densities of states are of both spins, and are converged to about 5%, except beside narrow peaks and in dips. Those at the Fermi level are averaged over about 0.1 eV, so beside a steep edge they take in its tail.", "The rest of the states lies in shells that aren't named, such as most elements' outer s, or in no orbital, as between the atoms. Most metals' empty p shells aren't projected on, so their neighbours' counts and shares take in part of that weight.", "These states are calculated without spin–orbit coupling, which would split Hf 5d."], "structure": {"cell": {"a": 3.657, "b": 14.37, "c": 3.369}, "sites": [["Hf", "4i", 0, 0.1062, 0], ["Mo", "2c", 0.5, 0, 0.5], ["Zn", "4j", 0, 0.303, 0.5]], "relaxed_in": "r²SCAN", "starting_structure": "a calculated one from the Alexandria database"}, "values": {"filled_shells": {"Hf 5d": {"electrons_per_atom": 3.2, "centre_eV": -1.88, "lower_mark_eV": -4.7, "upper_mark_eV": -0.4}, "Mo 4d": {"electrons_per_atom": 5.5, "centre_eV": -1.57, "lower_mark_eV": -3.2, "upper_mark_eV": -0.5}, "Zn 3d": {"electrons_per_atom": 9.9, "centre_eV": -7.42, "lower_mark_eV": -7.9, "upper_mark_eV": -7.0}}, "states_at_the_fermi_level_per_eV_per_atom": 0.73, "mean_states_per_eV_per_atom_in_ranges_from_the_fermi_level": {"−1.5 to 0 eV": 1.0, "−0.3 to 0 eV": 0.76, "0 to 0.3 eV": 0.66, "0 to 1.5 eV": 0.46}, "shares_at_the_fermi_level_percent": {"Hf 5d": 45, "Mo 4d": 23, "Zn 3d": 1, "the rest": 31}, "states_at_the_fermi_level_per_eV_per_atom_of_its_element": {"Hf 5d": 0.82, "Mo 4d": 0.84, "Zn 3d": 0.016}}, "ground_state": {"method": "r²SCAN", "program": "our DFT code", "energy_above_hull_meV_per_atom": 100, "magnetic_order": "none"}, "notes_on_the_results": {"notes": ["Within 1.5 eV of the Fermi level the density of states, per eV and atom and averaged over about 0.1 eV, is highest (1.22) at −1.20 eV. It stays above half of that from −1.58 to +0.23 eV, which reaches beyond those 1.5 eV. Within 1.5 eV of the Fermi level it is lowest (0.28) at +1.40 eV."]}, "run_times": {"this_property": ["Our DFT code, r²SCAN single point with density of states (5 atoms, 1,100 k-points, 19×19×19 k-mesh for the density of states): 45 s on 16 vCPUs (Intel Xeon)."]}}